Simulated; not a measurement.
{"formula": "Nd2O3", "space_group": "P-3m1", "property": "Bader charges", "method": {"name": "r²SCAN, with Bader's analysis of the density", "program": "our DFT code", "known_error": "In our tests on ten compounds of lanthanides with 4f in the core, our DFT code's charge on the lanthanide was 0.03 to 0.08 e higher than VASP's, and no other element's differed by more."}, "notes": ["Sites are numbered by element in the order of the structure's list, and are given only where an element's atoms differ by 0.05 e or more.", "A Bader charge is not an oxidation state: in a salt it's usually smaller, and in an alloy it also counts how the atoms share the space.", "Our own script averages the atoms' charges, and gives any maximum of the density on a bond between two like atoms of a non-metal or metalloid to those atoms.", "The remaining notes are on the crystal's structure and ground state.", "A real form can lie above another if it is made at high pressure or temperature. DFT can also misrank two forms, as r²SCAN puts rutile above anatase, and hcp Co above bcc.", "Nd is calculated as trivalent, with its 4f electrons held in the core, so their moment and levels are left out. Its PAW file is pslibrary's, regenerated with an added f projector that was set by agreement with VASP.", "The gap in r²SCAN is usually too narrow, but the 4f levels that are left out, above all Pr's and Tb's, can really lie inside a wide gap, and make the real one narrower still."], "caution": "The crystal's structure or ground state is in some doubt; see the notes after the results.", "structure": {"cell": {"a": 3.851, "c": 6.03}, "sites": [["Nd", "2d", "1/3", "2/3", 0.2478], ["O", "1a", 0, 0, 0], ["O", "2d", "1/3", "2/3", 0.6454]], "relaxed_in": "r²SCAN", "starting_structure": "a calculated one from the Materials Project"}, "values": {"mean_charges_e": {"Nd": 2.15, "O": -1.43}, "charges_of_unlike_sites_e": {"O1": -1.48, "O2": -1.41}, "mean_basin_volumes_Å3": {"Nd": 16.8, "O": 14.6}}, "ground_state": {"method": "r²SCAN", "program": "our DFT code", "energy_above_hull_meV_per_atom": 6, "magnetic_order_without_4f_moments": "none"}, "notes_on_the_results": {"notes": ["The remaining notes are on the crystal's structure and ground state.", "The crystal lies 6 meV per atom above another structure of this formula, a measured one (COD 1537846) in space group Ia-3."]}, "run_times": {"this_property": ["Our DFT code, r²SCAN single point with Bader charges (5 atoms, 600 k-points): 9 s on 4 vCPUs (AMD EPYC)."]}}